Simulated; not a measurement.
{"material": "amorphous Ge₂₄Se₇₆", "nominal_atomic_percent": {"Ge": 24.0, "Se": 76.0}, "how_its_cells_were_made": "A learned potential (a NEP) cooled 6 melts of about 100 atoms (starting temperature 1200 K) at 0.7 K/ps, under 0.3 GPa, and another, PET-MAD, annealed them. VASP, in r²SCAN+rVV10 without spin, then relaxed each glass's atoms and volume at 0 K. The melts were cooled under a load, which was chosen to bring six trial glasses near their measured densities. So fast a quench leaves more disorder than a real glass has, and the composition may really crystallise or unmix.", "cell": "Number 5 of 6. One cell's values scatter about the glass's.", "atoms_in_the_cell": {"Ge": 24, "Se": 76}, "structure": {"method": "A learned potential's quench, last relaxed in r²SCAN+rVV10 by our DFT code.", "cubic_cell_side_angstrom": 14.674, "positions_angstrom": {"Ge": [[8.81, 1.27, 0.12], [4.83, 8.06, 9.03], [12.03, 10.35, 10.17], [1.86, 11.24, 3.85], [3.92, 2.8, 3.89], [12.05, 9.06, 13.57], [14.08, 4.01, 11.24], [6.74, 11.44, 6.29], [7.8, 1.14, 11.12], [12.3, 0.42, 5.86], [2.1, 2.04, 12.58], [11.27, 5.47, 13.26], [0.07, 10.86, 0.84], [6.79, 13.77, 8.34], [0.67, 13.34, 12.77], [4.11, 8.34, 12.39], [11.49, 10.4, 7.17], [8.38, 10.1, 14.32], [5.98, 0.44, 2.23], [8.32, 12.64, 1.26], [2.51, 4.97, 12.87], [12.77, 13.72, 11.09], [5.21, 6.35, 6.44], [0.96, 5.1, 4.65]], "Se": [[4.87, 14.64, 9.39], [6.33, 8.34, 7.21], [6.37, 12.82, 2.61], [9.82, 2.92, 7.07], [9.8, 9.02, 12.74], [1.8, 2.05, 6.52], [0.29, 12.51, 2.56], [5.96, 3.79, 3.1], [9.54, 3.28, 1.2], [10.99, 12.14, 11.3], [6.06, 4.14, 9.79], [7.74, 12.27, 13.66], [0.93, 10.52, 5.92], [0.85, 8.79, 1.67], [12.56, 3.5, 13.02], [11.98, 0.86, 9.7], [9.33, 10.56, 1.76], [13.84, 1.26, 4.23], [12.5, 7.0, 14.65], [13.36, 4.16, 2.02], [9.24, 7.12, 3.79], [4.27, 6.46, 4.26], [1.41, 3.47, 14.34], [9.85, 14.4, 1.61], [12.1, 9.41, 5.08], [13.41, 11.1, 8.39], [12.4, 10.81, 0.48], [7.19, 1.88, 3.7], [5.79, 14.57, 11.56], [11.98, 12.89, 5.03], [14.2, 8.64, 5.75], [1.39, 11.24, 13.6], [8.64, 0.4, 9.04], [2.64, 14.55, 13.32], [12.23, 2.28, 2.78], [0.26, 12.98, 10.46], [13.35, 9.01, 11.59], [13.29, 14.32, 13.37], [6.89, 4.68, 6.28], [0.85, 4.15, 6.84], [6.64, 13.8, 5.97], [4.07, 2.54, 6.26], [6.48, 8.72, 0.07], [3.54, 12.54, 4.91], [0.55, 1.97, 10.8], [2.09, 7.2, 4.67], [11.14, 4.56, 5.91], [10.44, 9.12, 8.86], [4.77, 10.08, 13.87], [10.26, 12.36, 6.58], [10.14, 6.61, 6.0], [13.51, 5.79, 3.73], [2.27, 8.9, 10.99], [9.17, 4.93, 14.28], [3.46, 9.96, 9.26], [12.96, 4.65, 9.24], [7.28, 11.46, 8.62], [10.06, 1.13, 5.59], [9.63, 0.75, 12.62], [4.02, 3.32, 12.01], [3.48, 6.75, 14.05], [3.69, 0.77, 2.65], [0.89, 5.85, 11.36], [10.76, 4.37, 9.97], [1.88, 3.66, 3.04], [13.47, 0.91, 7.9], [7.62, 3.47, 11.41], [10.38, 6.33, 11.21], [4.57, 10.53, 5.87], [3.66, 6.13, 8.23], [7.32, 8.35, 4.15], [6.44, 1.1, 14.65], [5.96, 7.69, 11.08], [7.66, 5.25, 8.41], [2.9, 9.73, 2.35], [8.46, 10.35, 5.04]]}}, "density": {"method": "The volume that VASP's r²SCAN+rVV10 gave after the learned potential's quench.", "known_error": "It was about 4% under the measured density in 32 chalcogenide glasses and films.", "g_per_cm3": 4.07}, "thermal_conductivity": {"method": "Calculated by the harmonic theory of Allen and Feldman, in r²SCAN+rVV10 without spin, by our plane-wave PAW DFT code. That relaxed the cell's atoms again at its volume, to 0.003 eV/Å, and found its force constants by perturbation theory, at 300 eV and Γ. They were interpolated to 4×4×4 wavevectors, with the long-ranged forces of the Born charges. A mode's diffusivity sums its couplings to the others by the heat flux, and we gave that sum's delta function a Gaussian's standard deviation of 0.39 meV, which is four spacings of the lower half of the modes. The modes have Bose–Einstein statistics, and the structure is frozen at every temperature. Anharmonicity, the long free paths of sound waves, any electrons' heat and a film's interfaces are left out.", "known_error": "It usually reads low, and it failed its check on changes. For about 35 chalcogenide glasses and films at room temperature, it gave a median of about 0.75 of the measured value, and 0.6 to 1.15 for eight in ten. Most bulk selenides read about 0.7, as did Ge₂Sb₂Te₅, the best-measured film, while one laboratory's films and two Te-rich glasses mostly read high. It followed the changes among bulk Ge–Ga–Se glasses, but among like tellurides it did worse than assuming none. Other temperatures are unchecked, and many such glasses soften or crystallise below 600 K.", "at_300_k_w_per_m_k": 0.135, "along_x_y_and_z_at_300_k_w_per_m_k": [0.134, 0.151, 0.12], "by_temperature_w_per_m_k": {"100 K": 0.12, "150 K": 0.128, "200 K": 0.132, "250 K": 0.134, "300 K": 0.135, "400 K": 0.136, "500 K": 0.137, "600 K": 0.137}}, "dielectric_response": {"method": "Perturbation theory in r²SCAN+rVV10 by our DFT code, on one shifted k-point, with the ions' part from the harmonic modes at Γ. One soft mode can dominate that part in a cell.", "known_error": "These weren't checked against measurements, and defect levels in a quenched cell's gap can inflate them. In 99 chalcogenide cells the electronic constant was a median 6% above that of a method in VASP, and the static one 9%.", "electronic_dielectric_constant": 5.99, "static_dielectric_constant": 7.45, "mean_born_charges_e": {"Ge": 2.35, "Se": -0.74}}, "run_times": ["r²SCAN+rVV10 relaxation, perturbation theory with a field and Allen–Feldman sums in our DFT code (100 atoms): 1,108 s on 16 vCPUs (AMD EPYC)."]}